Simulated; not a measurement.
{"formula": "NaCdSbS3", "space_group": "C2/c", "property": "electronic permittivity and Born charges", "method": {"name": "HSE06 perturbation theory, with the ions held, on the structure from r²SCAN", "program": "dft", "known_error": "In our tests of HSE06 on 19 crystals without moments, the electronic permittivity was typically 2% from the measured one, and at worst 35% too low."}, "notes": ["The indices and the reflectance, at normal incidence, hold well below the gap and above the vibrations, and the polarisability is by Clausius and Mossotti's relation. A single permittivity is a mean over directions, and the single index and the reflectance follow from the mean electronic permittivity. The principal indices are listed lowest first, and the birefringence is their spread.", "Tensors have x along a and y in the plane of a and b, and a Born tensor is that of the atom at its site's listed position, with a row for each direction of the field. An element's sites are numbered in the structure's order.", "The structure's stability wasn't tested in HSE06.", "The values leave out spin–orbit coupling.", "The remaining notes are on the crystal's structure and ground state.", "The gap in r²SCAN is typically 20 to 30% too narrow, by our tests."], "caution": "Some of these results are doubtful; see the notes after them.", "values": {"electronic_permittivity": 6.16, "refractive_index": 2.48, "principal_refractive_indices": [2.432, 2.455, 2.557], "birefringence": 0.126, "reflectance_below_the_gap": 0.181, "electronic_polarisability_Å3_per_formula_unit": 21.4, "electronic_permittivity_tensor": [[6.49, 0, 0.17], [0, 6.03, 0], [0.17, 0, 5.96]], "born_charges_e": [{"site": "Na", "mean": 1.28, "tensor": [[1.18, -0.04, -0.04], [-0.03, 1.19, -0.01], [0.01, 0.07, 1.47]]}, {"site": "Cd1", "mean": 2.58, "tensor": [[2.67, 0, -0.5], [0, 2.56, 0], [0.16, 0, 2.52]]}, {"site": "Cd2", "mean": 2.46, "tensor": [[2.69, 0, 0.6], [0, 2.57, 0], [-0.2, 0, 2.14]]}, {"site": "Sb", "mean": 3.01, "tensor": [[3.23, 0.05, 0.23], [0, 2.58, -0.64], [0.27, -0.24, 3.21]]}, {"site": "S1", "mean": -2.29, "tensor": [[-2.39, 1.07, 0.19], [0.82, -2.01, -0.33], [-0.1, -0.01, -2.48]]}, {"site": "S2", "mean": -2.1, "tensor": [[-2.42, 1.18, -0.3], [0.87, -2.16, 0.34], [-0.07, 0.08, -1.73]]}, {"site": "S3", "mean": -2.42, "tensor": [[-2.28, 0.01, -0.13], [-0.02, -2.16, 0.84], [-0.08, 0.29, -2.81]]}]}, "structure": {"cell": {"a": 8.21, "b": 8.263, "c": 17.132, "beta": 103.1}, "sites": [["Na", "8f", 0.1621, 0.1498, 0.0792], ["Cd", "4e", 0, 0.3789, 0.25], ["Cd", "4e", 0, 0.8721, 0.25], ["Sb", "8f", 0.1791, 0.3761, 0.5949], ["S", "8f", 0.0492, 0.4354, 0.4009], ["S", "8f", 0.0974, 0.0743, 0.9032], ["S", "8f", 0.2493, 0.3317, 0.742]], "relaxed_in": "r²SCAN", "starting_structure": "a calculated one from the Materials Project"}, "ground_state": {"method": "r²SCAN", "program": "dft", "energy_above_hull_meV_per_atom": 10, "magnetic_order": "none"}, "notes_on_the_results": {"notes": ["Those differ slightly, which adds to the error of any difference between the runs, and can by itself fail a check.", "The field's first k-mesh was too coarse, so HSE06's response is from a finer one."]}, "run_times": {"this_property": ["HSE06 single point (24 atoms, 9 k-points): 22 s on 16 vCPUs (Intel Xeon).", "HSE06 DFPT permittivity and Born charges with their ground state (24 atoms, 9 k-points): 10 min on 32 vCPUs (Intel Xeon).", "r²SCAN DFPT permittivity and Born charges with their ground state (24 atoms, 9 k-points): 82 s on 16 vCPUs (AMD EPYC).", "r²SCAN DFPT permittivity and Born charges with their ground state (24 atoms, 32 k-points, further k-points of its own for the field's response): 38 s on 16 vCPUs (AMD EPYC).", "HSE06 DFPT permittivity and Born charges with their ground state (24 atoms, 48 k-points, further k-points of its own for the field's response): 15 min on 32 vCPUs (Intel Xeon).", "Together these used 14 vCPU-hours."]}}